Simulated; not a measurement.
{"formula": "K2EuGeSe5", "space_group": "P2_1/c", "property": "relaxed structure and ground state", "method": {"name": "PBE+D3", "program": "dft", "in_general": "The crystal is relaxed with density functional theory in a plane-wave PAW code, using PBE+D3, with spin. That is PBE, a GGA functional, with the D3(BJ) correction for dispersion forces. DFT starts from a learned potential's guess (PET-MAD or PET-OMat) where that lies near the starting structure, and from the starting structure too where the guess goes far. A few collinear magnetic orders are tried wherever a moment survives, and the relaxation keeps the starting symmetry unless such an order lowers it. All this is at 0 K, for perfectly ordered crystals, without zero-point energy, spin–orbit coupling or a Hubbard U."}, "caution": "Some of these results are doubtful; see the notes after them.", "structure": {"cell": {"a": 11.762, "b": 9.858, "c": 8.723, "beta": 89.96}, "sites": [["K", "4e", 0.0366, 0.207, 0.0169], ["K", "4e", 0.1986, 0.547, 0.8664], ["Eu", "4e", 0.4837, 0.2273, 0.101], ["Ge", "4e", 0.2525, 0.0141, 0.8023], ["Se", "4e", 0.0676, 0.5129, 0.1988], ["Se", "4e", 0.2581, 0.6518, 0.5059], ["Se", "4e", 0.2908, 0.2421, 0.8709], ["Se", "4e", 0.4103, 0.5376, 0.1335], ["Se", "4e", 0.4239, 0.5638, 0.6766]], "relaxed_in": "PBE+D3", "starting_structure": "a measured one from the Crystallography Open Database", "before_relaxation": {"space_group": "P2_1/c", "cell": {"a": 11.806, "b": 9.963, "c": 8.946, "beta": 91.19}, "sites": [["K", "4e", 0.0559, 0.1995, 0.0395], ["K", "4e", 0.1978, 0.5559, 0.8743], ["Eu", "4e", 0.4837, 0.2306, 0.1053], ["Ge", "4e", 0.253, 0.0207, 0.7908], ["Se", "4e", 0.0697, 0.5143, 0.1945], ["Se", "4e", 0.2468, 0.6306, 0.5004], ["Se", "4e", 0.2878, 0.2446, 0.8572], ["Se", "4e", 0.4037, 0.5381, 0.1352], ["Se", "4e", 0.4079, 0.566, 0.6589]]}}, "values": {"volume_Å3_per_atom": 28.1, "density_g_per_cm3": 4.58, "formation_energy_eV_per_atom": -1.066, "band_gap_eV": 0.14, "least_direct_gap_eV": 0.14, "magnetic_order": "antiferromagnetic", "net_spin_moment_μB_per_formula_unit": 0.0, "largest_atomic_spin_moment_μB": 6.73}, "measured": ["Measured at 167 K: a = 11.806 Å, b = 9.963 Å, c = 8.946 Å and β = 91.19° (Evenson and Dorhout, Inorganic Chemistry, 2001; COD 4319633). The relaxed volume is 3.9% smaller. In the measured cell, the relaxed fractional coordinates put the farthest atom 0.31 Å from its measured place. One Se atom's nearest Se in the measured crystal lies at 2.44 Å, and in the relaxed one those two lie 2.60 Å apart. Either the calculation or the measurement may be at fault, since published coordinates are often much less sure than the cell."], "notes_on_the_results": {"notes": ["Relaxed K₂EuGeSe₅: space group P2_1/c, 36 atoms in the primitive cell, 28.10 Å³ per atom, 4.58 g/cm³", "Neighbours: K1 has 6 Se at 3.27 to 3.56 Å. K2 has 7 Se at 3.13 to 3.41 Å. Eu has 9 Se at 3.03 to 3.33 Å. Ge has 4 Se (2 at 2.37, 1 at 2.41 and 1 at 2.42 Å) [GeSe₄ tetrahedron, angles 102 to 117°]. Se1 has 1 Ge at 2.37 Å and 6 K at 3.24 to 3.56 Å. Se2 has 1 Ge at 2.41 Å, 1 Se at 2.60 Å (Ge–Se–Se 102°), 1 Eu at 3.26 Å and 3 K (1 at 3.28, 1 at 3.38 and 1 at 3.51 Å). Se3 has 1 Ge at 2.37 Å, 2 Eu at 3.03 and 3.28 Å and 2 K at 3.20 and 3.27 Å. Se4 has 1 Ge at 2.42 Å, 1 Se at 2.75 Å (Ge–Se–Se 96°), 3 Eu (1 at 3.19, 1 at 3.23 and 1 at 3.33 Å) and 1 K at 3.41 Å. Se5 has 2 Se at 2.60 and 2.75 Å (177° apart), 3 Eu (2 at 3.03 and 1 at 3.11 Å) and 1 K at 3.13 Å. The shortest K–Ge distance is 3.68 Å and K–K 3.82 Å.", "DFT ends in this structure both from the starting structure and from a learned potential's guess.", "Formation energy: −1.066 eV per atom, from bcc K (space group Im-3m), bcc Eu (space group Im-3m, antiferromagnetic in PBE+D3), Ge (space group Fd-3m) and trigonal Se (space group P3_121).", "Magnetism: undecided, since the lowest states are too close to rank with confidence. One has a net moment of 3.5 μB per formula unit, and the results here are for another, which is antiferromagnetic, with no net moment. Spins are opposed in all of the Eu–Eu pairs at 4.38 Å and in all at 4.83 Å. The spins form (001) layers 1.8 to 2.6 Å apart, two up and two down. The moments within atomic spheres, whose radii are about 0.4 of each atom's shortest bond and so grow with it, are Eu ±6.73 μB.", "This is the lowest state found from 13 collinear starts. On the structure relaxed from parallel spins, rougher runs with fewer k-points give the states these energies in meV per Eu, by the share of Eu–Eu pairs that are opposed: this order (all at 4.38 Å, all at 4.83 Å, none at 5.59 Å and none at 11.76 Å), −1.4; all at 4.38 Å, all at 4.83 Å, none at 5.59 Å and all at 11.76 Å, −1.4; none at 4.38 Å, all at 4.83 Å, all at 5.59 Å and all at 11.76 Å, −1.2; none at 4.38 Å, all at 4.83 Å, all at 5.59 Å and none at 11.76 Å, −1.2; parallel, 0. With the full k-points, and relaxed only where that promised a gain, this state lies 1.4 meV per Eu below parallel spins. Relaxing this order promised next to no gain, so its structure is the one to which the parallel start relaxed. The list leaves out further states, from −1.0 up.", "Band gap (PBE+D3): 0.14 eV, direct, at a point near k = (0.17, 0, 0.29). The valence bands are as high at the zone-boundary point k = (0, 0, 0.5), to within 0.01 eV. But PBE puts europium's filled 4f states too high, so the real gap may be much wider. Here k is in the reciprocal axes of the conventional cell."], "on_the_method": {"caveats": ["The valence bands are as high at the zone-boundary point k = (0, 0, 0.5), to within 0.01 eV. But PBE puts europium's filled 4f states too high, so the real gap may be much wider."]}}, "run_times": {"this_calculation": ["The learned potential PET-OMat, first guess at the structure, which DFT may not use (36 atoms): 11 s on 4 vCPUs (Intel Xeon).", "PBE+D3 single point, 23 runs (spin-polarised): from 16 s (36 atoms, 12 k-points, light settings) to 3.4 min (36 atoms, 54 k-points) on 16 vCPUs, summing to 18 min.", "PBE+D3 relaxation, 3 runs (36 atoms, spin-polarised): from 46 s (54 k-points, 2 steps) to 3.2 min (24 k-points, 8 steps) on 16 vCPUs, summing to 6.7 min.", "PBE+D3 single point with band energies, 3 runs (36 atoms, 54 k-points, spin-polarised): from 2.6 min (bands at 33 k-points) to 3.5 min (bands at 71 k-points) on 16 vCPUs, summing to 8.8 min.", "s-dftd3, D3 dispersion energies at several volumes (36 atoms): 1 s on 4 vCPUs (Intel Xeon).", "Together these used 9.1 vCPU-hours."]}}